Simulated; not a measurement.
{"formula": "Y5Si4", "space_group": "P2_1/c", "property": "magnetic moments under pressure", "method": {"name": "r²SCAN, from cells of slightly less and more volume with the shape and atoms relaxed, at 0 K", "program": "dft", "known_error": "In our tests of r²SCAN on three strongly magnetic metals, the net moment's fall with pressure was within 12% of the measured one in two of them, but three times too small in YFe₂, and in 29 crystals whose d ln m/d ln V was 1 or more, another meta-GGA found no magnetic order in half, and typically differed by a factor of two in the rest."}, "caution": "The crystal's structure or ground state is in some doubt; see the notes after the results.", "values": {"log_moment_slope_with_log_volume": -0.67, "hydrostatic_bulk_modulus_GPa": 74.2}, "structure": {"cell": {"a": 14.674, "b": 7.678, "c": 7.537, "beta": 94.38}, "sites": [["Y", "4e", 0.1018, 0.1791, 0.489], ["Y", "4e", 0.118, 0.6632, 0.6389], ["Y", "4e", 0.2461, 0.0037, 0.8238], ["Y", "4e", 0.3786, 0.6783, 0.6735], ["Y", "4e", 0.3984, 0.1841, 0.5243], ["Si", "4e", 0.0439, 0.5315, 0.2881], ["Si", "4e", 0.2521, 0.1284, 0.2105], ["Si", "4e", 0.2518, 0.6088, 0.9509], ["Si", "4e", 0.4583, 0.5266, 0.3572]], "relaxed_in": "r²SCAN", "starting_structure": "a calculated one from the Materials Project"}, "ground_state": {"method": "r²SCAN", "program": "dft", "energy_above_hull_meV_per_atom": 11, "magnetic_order": "ferromagnetic"}, "notes_on_the_results": {"notes": ["With 2% less and more volume (steps of 0.02 in ln V), and the shape and atoms relaxed, in the same magnetic order, the pressure changes by +1.55 and −1.42 GPa, which is a bulk modulus of 74.2 GPa. Each 1% of volume changes a by 0.34%, b by 0.29% and c by 0.40%, and the angles too.", "The integral of the spin density's size, which is 0.06 μB per atom, changes by +1.16% when squeezed and by −1.50% when stretched, so d ln m/d ln V is −0.67. The net moment changes by +0.006 and −0.006 μB per formula unit.", "The remaining notes are on the crystal's structure and ground state.", "DFT often gives a metal weak moments that the real one lacks, so this one's may not be real."]}, "run_times": {"this_property": ["r²SCAN relaxation in a fixed cell, 7 runs (36 atoms, 120 k-points, spin-polarised): from 4.4 min (3 steps) to 8.0 min (5 steps) on 16 vCPUs (AMD EPYC), summing to 42 min."]}}